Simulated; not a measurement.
{"formula": "K2Hg2NiBr8", "space_group": "C2/m", "property": "relaxed structure and formation energy", "method": {"name": "r²SCAN+U+rVV10 (U = 2.4 eV on Ni)", "program": "dft", "known_error": "On oxides and halides with a U in our tests, it missed measured formation enthalpies by 0.03 eV per atom and volumes by 2% on average. Its competing phases and elements may have used any of our builds. Put on one zero, their energies agreed within 0.13 meV per atom in nine of ten, but about one magnetic run in fifty ended in another state."}, "notes": ["The values with spin–orbit coupling rest on a further run, with no atom moved and the spins started along c. All the others leave it out.", "The hull is built from a list of measured and predicted phases of these elements, in the same method. Most of those were relaxed by a learned potential and then loosely by DFT, which in a few left the potential's cell as it was.", "The energies of the metals with a U, and of O₂, F₂ and Cl₂, each have a shift that is fitted to measured formation enthalpies.", "A label such as Br1 counts that element's sites, in the structure's order.", "The formation energy is relative to bcc K, solid Hg, Ni's fitted energy and solid Br₂.", "Our list of phases has no other structure of this formula, so none was compared.", "Its gap is called direct or indirect in the zone of the magnetic cell, which is twice as large as the crystal's primitive cell and folds its bands.", "In our tests on five chlorides and bromides, the gap in r²SCAN with a U was up to 1.5 eV too narrow.", "r²SCAN+U+rVV10 can choose the wrong magnetic order, or give one to a crystal that really has none."], "structure": {"cell": {"a": 11.777, "b": 7.189, "c": 9.438, "beta": 105.88}, "sites": [["K", "4i", 0.4051, 0, 0.1721], ["Hg", "4i", 0.1395, 0, 0.3871], ["Ni", "2a", 0, 0, 0], ["Br", "4i", 0.0792, 0, 0.7199], ["Br", "4i", 0.3543, 0, 0.5067], ["Br", "8j", 0.1429, 0.2424, 0.1253]], "relaxed_in": "r²SCAN+U+rVV10 (U = 2.4 eV on Ni)", "before_relaxation": {"source": "a calculated one, made by putting other elements into a structure from the Materials Project or the Crystallography Open Database and relaxing it with the learned potential PET-OMat", "space_group": "C2/m", "cell": {"a": 12.031, "b": 7.32, "c": 10.621, "beta": 109.48}, "sites": [["K", "4i", 0.3958, 0, 0.1562], ["Hg", "4i", 0.1322, 0, 0.3881], ["Ni", "2a", 0, 0, 0], ["Br", "4i", 0.0873, 0, 0.697], ["Br", "4i", 0.3507, 0, 0.4915], ["Br", "8j", 0.13, 0.227, 0.1201]]}}, "values": {"formation_energy_eV_per_atom": -0.986, "energy_above_hull_meV_per_atom": 41, "band_gap_eV": 1.99, "gap_is_direct": true, "least_direct_gap_eV": 1.99, "density_g_per_cm3": 5.09, "volume_Å3_per_atom": 29.56, "magnetic_order": "antiferromagnetic", "kind_of_order_is_decided_in_this_method": true, "net_moment_μB_per_formula_unit": 0.0, "formation_energy_with_spin_orbit_eV_per_atom": -0.982, "band_gap_with_spin_orbit_eV": 1.98, "dimensions_of_bonding": 3, "is_polar": false, "nearest_neighbours_Å": {"Hg–Br": 2.47, "Ni–Br": 2.49, "K–Br": 3.28}, "neighbours": {"K": "10 Br at 3.28 to 3.73 Å", "Hg": "5 Br (2 at 2.47 to 2.50, 2 at 3.03 and 1 at 3.41 Å, the nearest two 177° apart) [2 more Br at 3.73 Å]", "Ni": "6 Br (4 at 2.49 and 2 at 3.03 Å) [NiBr₆ octahedron, uneven bonds, angles 85 to 95°]", "Br1": "2 Hg at 2.50 and 3.41 Å, 1 Ni at 3.03 Å and 2 K at 3.73 Å", "Br2": "1 Hg at 2.47 Å and 2 K at 3.37 and 3.54 Å", "Br3": "1 Ni at 2.49 Å, 1 Hg at 3.03 Å and 3 K (1 at 3.28, 1 at 3.47 and 1 at 3.49 Å)"}, "shortest_distances_of_other_pairs_Å": {"Hg–Ni": 3.57}, "lowest_mixture_of_other_formulas": [{"formula": "KHgBr3", "space_group": "Pnma", "share_of_atoms": 0.769, "formation_energy_eV_per_atom": -1.136, "structure_is_by_analogy": true}, {"formula": "NiBr2", "space_group": "R-3m", "share_of_atoms": 0.231, "formation_energy_eV_per_atom": -0.666, "structure_is_from": "the Materials Project"}], "energy_above_that_mixture_meV_per_atom": 41}, "notes_on_the_results": {"notes": ["A learned potential took the first steps in at least one of the crystal's relaxations, and DFT finished the one that gave this structure. No distortion of lower symmetry was looked for, except any that an order of spins or orbitals brings, so the crystal may be unstable against one.", "Through its 5 Br, Hg shares a face with 1 Ni, an edge with 1 Hg, and a corner with 1 Ni. Through its 6 Br, Ni shares faces with 2 Hg, and corners with 2 Hg. That count leaves out K.", "Occupations of the d shells' natural orbitals, out of 1 for each spin, with U = 2.4 eV on Ni: Ni, majority 1.00 × 5 and minority 1.00 × 3, 0.28, 0.08."]}, "run_times": {"relaxation_and_ground_state": ["r²SCAN+U+rVV10 single point, 5 runs (13 atoms): from 8 s (24 k-points, light settings) to 45 s (24 k-points, spin-polarised) on 4 vCPUs (Intel Xeon), summing to 2.0 min.", "r²SCAN+U+rVV10 single point, 29 runs: from 6 s (26 atoms, 12 k-points, spin-polarised, light settings) to 54 s (26 atoms, 54 k-points, spin-polarised) on 16 vCPUs, summing to 11 min.", "r²SCAN+U+rVV10 relaxation, 9 runs: from 7 s (13 atoms, 24 k-points, 2 steps) to 79 s (13 atoms, 24 k-points, spin-polarised, 11 steps) on 16 vCPUs, summing to 4.8 min.", "r²SCAN+U+rVV10 search for the lowest filling of the orbitals (26 atoms, 4 k-points, spin-polarised, light settings): 88 s on 4 vCPUs (Intel Xeon).", "r²SCAN+U+rVV10 single point, 25 runs (spin-polarised): from 11 s (13 atoms, 72 k-points, light settings) to 4.7 min (26 atoms, 64 k-points) on 16 vCPUs (Intel Xeon), summing to 14 min.", "r²SCAN+U+rVV10 relaxation, 7 runs (spin-polarised): from 22 s (13 atoms, 24 k-points, 2 steps) to 91 s (26 atoms, 18 k-points, 2 steps) on 16 vCPUs (Intel Xeon), summing to 4.6 min.", "r²SCAN+U+rVV10 single point with band energies, 2 runs (26 atoms, 64 k-points, spin-polarised): 63 s (bands at 23 k-points) and 88 s (bands at 68 k-points) on 16 vCPUs (Intel Xeon).", "r²SCAN+U+rVV10 single point with band energies (26 atoms, 12 k-points, bands at 11 k-points, spin-polarised): 73 s on 4 vCPUs (Intel Xeon).", "r²SCAN+U+rVV10+SOC single point with band energies (26 atoms, 12 k-points, bands at 11 k-points): 8.7 min on 16 vCPUs (Intel Xeon).", "Together these used 12 vCPU-hours."]}}